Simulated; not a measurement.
{"formula": "EuTiSbO6", "space_group": "P312", "property": "magnetic ground state among collinear orders", "method": {"name": "r²SCAN", "program": "dft", "known_error": "On compounds whose moments are Eu's in our tests, it told rightly whether a magnet has a net moment or is an antiferromagnet in 40 of 65, gave a net moment to 25 of the 51 antiferromagnets, and gave moments to all 6 that have no magnetic order. Its competing phases and elements may have used any of our builds. Put on one zero, their energies agreed within 0.13 meV per atom in nine of ten, but about one magnetic run in fifty ended in another state."}, "notes": ["The moments are spins alone, and a site's is that within a sphere whose radius is about 0.4 of its atom's shortest bond.", "The values with spin–orbit coupling rest on a further run, with no atom moved and the spins started along c. All the others leave it out.", "r²SCAN puts Eu's filled 4f levels too high, which narrows the gap of a compound of divalent Eu or closes it, and its volume can be 5% too small. It also binds trivalent Eu too weakly, by about 0.6 eV for each Eu atom beyond its usual error, in our test against measurement.", "Beside the open 4f shell of trivalent Ce, Eu or Yb, the gap in r²SCAN usually opens at the 4f levels, and was 4 to 8 times too narrow in our tests on five oxides."], "caution": "Some of these results are doubtful; see the notes after them.", "values": {"magnetic_order": "ferromagnetic", "kind_of_order_is_decided_in_this_method": false, "net_moment_μB_per_formula_unit": 6.0, "magnetisation_T": 0.6, "site_moments_μB": {"Eu": 5.97}, "with_spin_orbit": {"sizes_of_spin_moments_μB": {"Eu": 5.94}, "net_spin_moment_μB_per_formula_unit": 5.98}, "without_it_on_the_same_k_points": {"sizes_of_spin_moments_μB": {"Eu": 5.97}, "net_spin_moment_μB_per_formula_unit": 6.0}, "list_of_orders_from_another_structure_or_filling": [{"order": "parallel spins", "energy_meV_per_magnetic_atom": 0}, {"order": "spins opposed in all of the Eu–Eu pairs at 4.97 Å, none at 5.17 Å and all at 5.21 Å", "energy_meV_per_magnetic_atom": 0.8}, {"order": "spins opposed in none of the Eu–Eu pairs at 4.97 Å, none at 5.17 Å and all at 5.21 Å", "energy_meV_per_magnetic_atom": 1.2}, {"order": "spins opposed in none of the Eu–Eu pairs at 4.97 Å, all at 5.17 Å and half at 5.21 Å", "energy_meV_per_magnetic_atom": 1.2}]}, "structure": {"cell": {"a": 5.194, "c": 4.974}, "sites": [["Eu", "1a", 0, 0, 0], ["Ti", "1d", "1/3", "2/3", 0.5], ["Sb", "1f", "2/3", "1/3", 0.5], ["O", "6l", 0.002, 0.3674, 0.2825]], "relaxed_in": "r²SCAN", "starting_structure": "a calculated one, made by putting other elements into a structure from the Materials Project or the Crystallography Open Database and relaxing it with the learned potential PET-OMat"}, "ground_state": {"method": "r²SCAN", "program": "dft", "energy_above_hull_meV_per_atom": 24}, "notes_on_the_results": {"notes": ["By their coarse meshes of k-points, the list's energies can be several meV off.", "The runs in the list of orders had another structure, spin state or filling of the orbitals than the ground state, so their energies don't measure the coupling of its spins.", "Its Eu has a moment of about 6 μB, which marks it as trivalent, or nearly so. The real trivalent ion has no moment in its ground state, since its orbital moment, which is left out here, cancels its spin. r²SCAN also puts its one empty majority-spin 4f level at or just above the Fermi level, which closes any real gap or makes it far too narrow.", "The magnetic order is undecided, since the lowest states are too close to rank with confidence. One of them has opposed spins and no net moment, and the values are for another.", "This is the lowest state found from 12 collinear starts. The list's distances and energies, per Eu, are from rougher runs with fewer k-points, on one structure close to the final one. With the two compared states relaxed and with the full k-points, the best other state lies 0.8 meV per Eu higher. In the rougher runs, an opposed order at +1.8 meV per Eu has a gap in r²SCAN that is 0.14 eV wider than parallel spins'. The list leaves out further states, from +1.8 up.", "Parallel spins gain 187 meV per Eu on leaving the crystal's symmetry, under which the electrons share a degenerate level's orbitals equally. That comes from filling some of those orbitals rather than others, together with the distortion, and mostly from the filling if the atoms hardly move.", "Spin–orbit coupling, which the search of orders leaves out, splits an f shell's levels by itself, so the real crystal may gain nothing by distorting.", "A distortion to a lower symmetry strains the crystal by up to 0.8% and shifts atoms by up to 0.02 Å, which is averaged out in the structure that is given."]}}